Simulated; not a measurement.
{"formula": "Nb2O5", "space_group": "C2/c", "property": "a dopant's or impurity's charge states, levels and formation energy", "of": {"defect": "Pb on Nb's site"}, "series": ["Guests on Nb's site in Nb2O5 (C2/c)", "Pb on Nb's site in different crystals"], "results": {"r²SCAN": {"method": {"name": "r²SCAN supercell at one k-point, searched from several starting structures in PBEsol, corrected for its size, and set against HSE06's band edges, with the energies of the states that are stable or nearly so from a larger supercell of 168 atoms", "program": "VASP 6.6.1 for the supercells and the alignment of the band edges, and our DFT code for the host's permittivities, gap in HSE06 and competing phases, with our own scripts for the search, the relaxations and the size correction", "known_error": "As it's run here, 23 levels of single acceptors were 0.20 eV from measured ones on average, or 48% of their mean depth, and mostly too deep. It gave no value for 1 more, which may be the harder ones. The tests of the method as it's run here weren't blind: the calculation, and our rules for which values count, were refined after results on those cases had been seen, though nothing was fitted to them. With earlier builds and no larger supercell, a blind test missed our pass mark on 15 acceptors, whose depths were 0.20 eV from measured ones on average (75% of the mean depth), and mostly too large. Formation energies were checked only for 8 interstitial 3d metals in Si, and were 0.43 eV (16%) from measured ones on average, and mostly too low.", "formation_energies": "They are VASP's, all raised by 0.42 eV, which is our DFT code's difference from it on single points at a charge of −1, each with its own elements. That is because VASP's PAW files here are lighter. At a charge of +1 the shifted energy still lies about 0.14 eV below our DFT code's. The codes' difference can change with the guest's valence and bonds, so at another charge most of that shift may not apply."}, "values": {"host_band_gap_in_HSE06_eV": 4.06, "stable_charges": [1, -1, -3], "transition_levels": [{"charges": "+1/-1", "above_valence_band_eV": 1.23, "below_conduction_band_eV": 2.83}, {"charges": "-1/-3", "above_valence_band_eV": 3.19, "below_conduction_band_eV": 0.87}], "formation_energy_with_fermi_level_at_valence_band_top_eV": {"+1": 2.27, "-1": 4.73, "-2": 8.13, "-3": 11.1}, "formation_energy_with_fermi_level_in_mid_gap_eV": 2.7, "growth_for_these_energies": {"favours_the_defect": "most", "chemical_potentials_from_elements_at_0_K_eV": {"Pb": -2.11, "Nb": -7.36}, "in_equilibrium_with": ["O₂ gas at 1000 K and 1 bar", "solid PbNb₂O₆ from the Materials Project"]}, "further_charges_may_be_stable": true}, "bader_charges": {"method": "Bader's partition of r²SCAN's density in our DFT code, on VASP's structures and spins, in units of e. They are usually much smaller than formal charges.", "by_the_cell's_charge": {"+1": {"guest": 2.26, "atom_that_it_replaces": 2.88, "nearest_neighbours": [{"element": "O", "count": 6, "mean_charge": -1.03, "in_the_perfect_crystal": -1.17}]}, "−1": {"guest": 2.29, "atom_that_it_replaces": 2.88, "nearest_neighbours": [{"element": "O", "count": 6, "mean_charge": -1.13, "in_the_perfect_crystal": -1.17}]}, "−3": {"guest": 1.5, "atom_that_it_replaces": 2.88, "nearest_neighbours": [{"element": "O", "count": 6, "mean_charge": -1.14, "in_the_perfect_crystal": -1.17}]}}}, "second_code": {"method": "Our DFT code repeated the stable states in r²SCAN as single points on VASP's structures and spins, with its own PAW files and its own energies of the elements. It then searched each for a lower electronic state, with the spin free and the atoms held. The structures, the band edges, any change in a larger supercell and any hydrogen-like estimate are taken from the first calculation, so those aren't checked.", "levels_above_valence_band": {"(+1/−1)": {"VASP_eV": 1.23, "dft_eV": 1.16, "difference_as_percent_of_the_gap": -1.7}, "(−1/−3)": {"VASP_eV": 3.19, "dft_eV": 3.17, "difference_as_percent_of_the_gap": -0.5}}, "formation_energy_from_the_elements_in_mid_gap": {"VASP_eV": 7.53, "dft_eV": 7.95, "difference_as_percent": 5.6}, "search_by_charge": {"+1": "It found no state more than 0.05 eV lower.", "−1": "It found no state more than 0.05 eV lower.", "−3": "It found no state more than 0.05 eV lower."}}, "g0w0": {"method": "Our DFT code ran G₀W₀ from r²SCAN, without spin–orbit coupling, on the host's own cell, with a k-mesh of 3×3×3, and on the defect's closed shells, with the supercell's 70 sites and one k-point. A closed shell's quasiparticle gives the level with the atoms held, and our own code corrects that for the cell's size, taking its charge as a point. VASP's energy of the relaxation that follows is added where an electron leaves, and subtracted where one arrives. A level that takes several electrons at once is the mean of its steps. These levels weren't converged in the cell's size or checked against measurements, and a d or f level can depend strongly on the functional from which G₀W₀ starts.", "host's_gap_eV": 4.08, "levels": {"(−1/−3)": {"r²SCAN's_level_as_percent_of_HSE06's_gap": 79, "G₀W₀'s_level_above_its_valence_band_eV": 3.09, "as_percent_of_its_gap": 76, "steps": [{"from_charge": -1, "to_charge": -2, "G₀W₀'s_level_with_the_atoms_held_eV": 4.06, "r²SCAN's_relaxation_energy_eV": 0.6, "change_in_a_larger_supercell_eV": 0.05}, {"from_charge": -3, "to_charge": -2, "G₀W₀'s_level_with_the_atoms_held_eV": 1.26, "r²SCAN's_relaxation_energy_eV": 1.07, "change_in_a_larger_supercell_eV": 0.34}]}}}}, "HSE06": {"method": {"name": "HSE06 supercell at one k-point, with the atoms relaxed from where r²SCAN left them after a search in PBEsol, and also from where the other hybrid did, and corrected for its size, with r²SCAN's changes of energy in a larger supercell of 168 atoms", "program": "Our DFT code, after the semilocal runs in VASP 6.6.1, with our own scripts for the search, the relaxations and the size correction", "known_error": "As it's run here, 22 levels of single acceptors were 0.12 eV from measured ones on average, or 29% of their mean depth. It gave no value for 2 more, which may be the harder ones. The tests of the method as it's run here weren't blind: the calculation, and our rules for which values count, were refined after results on those cases had been seen, though nothing was fitted to them."}, "values": {"host_band_gap_eV": 4.08, "stable_charges": [1, -1, -3], "transition_levels": [{"charges": "+1/-1", "above_valence_band_eV": 1.21, "below_conduction_band_eV": 2.87}, {"charges": "-1/-3", "above_valence_band_eV": 3.22, "below_conduction_band_eV": 0.86}], "further_charges_may_be_stable": true}}, "DD-RSH-CAM": {"method": {"name": "DD-RSH-CAM supercell at one k-point, with the atoms relaxed from where r²SCAN left them after a search in PBEsol, and also from where the other hybrid did, and corrected for its size, with r²SCAN's changes of energy in a larger supercell of 168 atoms", "program": "Our DFT code, after the semilocal runs in VASP 6.6.1, with our own scripts for the search, the relaxations and the size correction", "known_error": "As it's run here, 20 levels of single acceptors were 0.53 eV from measured ones on average, or 122% of their mean depth, and mostly too deep. We count that as a miss. It gave no value for 4 more, which may be the harder ones. The tests of the method as it's run here weren't blind: the calculation, and our rules for which values count, were refined after results on those cases had been seen, though nothing was fitted to them."}, "values": {"host_band_gap_eV": 4.82, "stable_charges": [1, 0, -1, -3], "transition_levels": [{"charges": "+1/0", "above_valence_band_eV": 1.66, "below_conduction_band_eV": 3.15}, {"charges": "0/-1", "above_valence_band_eV": 1.81, "below_conduction_band_eV": 3.01}, {"charges": "-1/-3", "above_valence_band_eV": 3.79, "below_conduction_band_eV": 1.02}], "capture_of_a_carrier": {"charge_before": 0, "captures": "electron", "zero_phonon_line_eV": 3.01, "relaxation_energy_eV": 1.56, "mean_phonon_energy_meV": 50, "huang_rhys_factor": 31.4, "classical_barrier_to_nonradiative_capture_eV": 0.34, "emission_width_at_300_K_eV": 0.76}, "further_charges_may_be_stable": true}}}, "formation_energy_from_the_elements_in_mid_gap": {"about": "The guest comes from its element at 0 K, and any atom that it replaces returns to its own, so no compound limits their chemical potentials. The Fermi level is in the middle of HSE06's gap, and each method has its own lowest charge there. The elements have r²SCAN's structures and magnetic orders in each method, but for weak moments and moves worth under 0.05 eV, and any change that r²SCAN found in a larger supercell is added in each. Unless it's noted otherwise, the r²SCAN and rev-vdW-DF2 values are VASP's, shifted by our DFT code's difference from it on single points in r²SCAN. The HSE06 value comes from the same code and supercells as its levels, with no dispersion forces. The rev-vdW-DF2 value comes from single points in VASP on r²SCAN's structures and spins, at each charge within 0.5 eV of the lowest in r²SCAN. HSE06's and rev-vdW-DF2's formation energies haven't been checked against measurements. HSE06's value rests on elemental Nb, and a hybrid is poorly suited to a metal with partly filled d bands. The shift of VASP's values is 0.42 eV upwards.", "r²SCAN": {"program": "VASP, shifted towards our DFT code", "charge": -1, "energy_eV": 7.95}, "HSE06": {"program": "our DFT code", "charge": -1, "energy_eV": 8.1, "by_charge_with_fermi_level_at_valence_band_top_eV": {"+1": 7.72, "−1": 10.13, "−3": 16.58}}, "rev-vdW-DF2": {"program": "VASP, shifted towards our DFT code", "charge": -1, "energy_eV": 7.72}, "agreement": {"on_the_sign": "they agree", "spread_eV": 0.38, "spread_as_percent_of_the_mean_size": 5}}, "explaining_quantities": {"about": "These are for the first supercell, and the charges that came out stable, except those whose energy is only an estimate. Each functional relaxes from the last one's structure, and stops once it's predicted to gain under 8 meV more (16 in r²SCAN, after its first step), so distances may be a few hundredths of an Å off its own minimum, or still the last one's. One k-point can split bonds that should be equal, by as much as 6% for a soft centre in a narrow gap, and so a splitting of that size doesn't show a real distortion. A guest's move off its site may be false too. Orbitals are Kohn–Sham ones at the supercell's one k-point, which misses the band edges, and count from that functional's own valence-band top with no correction for the cell's charge, so they aren't transition levels. The nearest atoms needn't all be bonded.", "host_band_edges_on_r²SCAN's_structure_with_the_mean_potentials_aligned": {"r²SCAN": {"valence_band_top_eV": 0.0, "conduction_band_bottom_eV": 3.01}, "HSE06": {"valence_band_top_eV": -0.7, "conduction_band_bottom_eV": 3.36}}, "host_static_permittivity_in_r²SCAN_principal_values": [17.1, 30.3, 58.0], "r²SCAN": {"moments_and_shares": "within VASP's atomic spheres", "nearest_atoms_of_the_replaced_atom_Å": {"O": [1.82, 1.93, 1.96, 2.06, 2.13, 2.23]}, "by_charge": {"+1": {"nearest_atoms_Å": {"O": [2.12, 2.15, 2.17, 2.19, 2.22]}, "guest_off_its_site_Å": 0.11, "largest_move_of_a_host_atom_Å": 0.77, "the_cell's_moment_μB": 0, "highest_filled_orbital": {"eV": 0.46, "percent_on_the_guest": 1}, "lowest_empty_orbital": {"eV": 2.84, "percent_on_the_guest": 22}}, "-1": {"nearest_atoms_Å": {"O": [2.05, 2.12, 2.14, 2.19, 2.23]}, "guest_off_its_site_Å": 0.05, "largest_move_of_a_host_atom_Å": 0.22, "the_cell's_moment_μB": 0, "highest_filled_orbital": {"eV": -0.07, "percent_on_the_guest": 0}, "lowest_empty_orbital": {"eV": 2.91, "percent_on_the_guest": 16}}, "-3": {"nearest_atoms_Å": {"O": [2.28, 2.33, 2.39, 2.4, 2.47, 2.7]}, "guest_off_its_site_Å": 0.41, "largest_move_of_a_host_atom_Å": 1.27, "the_cell's_moment_μB": 0, "highest_filled_orbital": {"eV": 1.0, "percent_on_the_guest": 26}, "lowest_empty_orbital": {"eV": 3.13, "percent_on_the_guest": 0}}}}, "HSE06": {"moments_and_shares": "Hirshfeld's and Voronoi's, in our DFT code", "nearest_atoms_of_the_replaced_atom_Å": {"O": [1.78, 1.91, 1.94, 2.07, 2.12]}, "by_charge": {"+1": {"nearest_atoms_Å": {"O": [2.12, 2.15, 2.18, 2.18, 2.19]}, "guest_off_its_site_Å": 0.12, "largest_move_of_a_host_atom_Å": 0.8, "the_cell's_moment_μB": 0, "highest_filled_orbital": {"eV": 0.46, "percent_on_the_guest": 1}, "lowest_empty_orbital": {"eV": 3.93, "percent_on_the_guest": 22}}, "-1": {"nearest_atoms_Å": {"O": [2.04, 2.12, 2.15, 2.2, 2.21]}, "guest_off_its_site_Å": 0.06, "largest_move_of_a_host_atom_Å": 0.23, "the_cell's_moment_μB": 0, "highest_filled_orbital": {"eV": -0.13, "percent_on_the_guest": 0}, "lowest_empty_orbital": {"eV": 3.99, "percent_on_the_guest": 17}}, "-3": {"nearest_atoms_Å": {"O": [2.27, 2.32, 2.33, 2.44, 2.53, 2.65]}, "guest_off_its_site_Å": 0.31, "largest_move_of_a_host_atom_Å": 1.09, "the_cell's_moment_μB": 0, "highest_filled_orbital": {"eV": 1.21, "percent_on_the_guest": 27}, "lowest_empty_orbital": {"eV": 4.25, "percent_on_the_guest": 0}}}}, "DD-RSH-CAM": {"moments_and_shares": "Hirshfeld's and Voronoi's, in our DFT code", "nearest_atoms_of_the_replaced_atom_Å": {"O": [1.77, 1.9, 1.94, 2.06, 2.12]}, "by_charge": {"+1": {"nearest_atoms_Å": {"O": [2.08, 2.12, 2.14, 2.17, 2.17, 2.18]}, "guest_off_its_site_Å": 0.13, "largest_move_of_a_host_atom_Å": 0.82, "the_cell's_moment_μB": 0, "highest_filled_orbital": {"eV": 0.45, "percent_on_the_guest": 1}, "lowest_empty_orbital": {"eV": 4.77, "percent_on_the_guest": 22}}, "0": {"nearest_atoms_Å": {"O": [2.07, 2.1, 2.13, 2.14, 2.15, 2.18]}, "guest_off_its_site_Å": 0.17, "largest_move_of_a_host_atom_Å": 0.32, "the_cell's_moment_μB": 1, "moment_on_the_guest_μB": 0.01, "highest_filled_orbital": {"eV": -0.18, "percent_on_the_guest": 0}, "lowest_empty_orbital": {"eV": 3.98, "percent_on_the_guest": 2}}, "-1": {"nearest_atoms_Å": {"O": [2.03, 2.08, 2.12, 2.14, 2.19, 2.2]}, "guest_off_its_site_Å": 0.07, "largest_move_of_a_host_atom_Å": 0.22, "the_cell's_moment_μB": 0, "highest_filled_orbital": {"eV": -0.15, "percent_on_the_guest": 0}, "lowest_empty_orbital": {"eV": 4.83, "percent_on_the_guest": 15}}, "-3": {"nearest_atoms_Å": {"O": [2.26, 2.32, 2.33, 2.46, 2.56, 2.66]}, "guest_off_its_site_Å": 0.31, "largest_move_of_a_host_atom_Å": 1.11, "the_cell's_moment_μB": 0, "highest_filled_orbital": {"eV": 1.35, "percent_on_the_guest": 30}, "lowest_empty_orbital": {"eV": 5.02, "percent_on_the_guest": 0}}}}}, "structure": {"host": {"relaxed_in": "r²SCAN", "relaxed_by": "our DFT code", "cell": {"a": 12.795, "b": 4.893, "c": 5.577, "beta": 104.55}, "sites": [["Nb", "8f", 0.1403, 0.2423, 0.2512], ["O", "4e", 0, 0.1056, 0.25], ["O", "8f", 0.1099, 0.4453, 0.9734], ["O", "8f", 0.2055, 0.07, 0.6279]], "starting_structure": "a measured one from the Crystallography Open Database"}, "defect_in_r²SCAN": {"supercell_vectors_Å": [[6.397, -7.339, 0.03], [-7.823, -2.446, 5.362], [-4.971, -7.339, -5.421]], "the_16_nearest_atoms_from_the_guest_by_charge_Å": {"+1": [["O", -1.89, -0.89, -0.06], ["O", 1.08, -1.61, -0.85], ["O", -0.79, 1.67, 1.09], ["O", 1.85, 0.95, 0.64], ["O", -0.75, 1.1, -1.74], ["O", 0.3, -0.81, 2.04], ["O", -2.1, 1.5, -1.43], ["O", 2.28, 1.5, -2.05], ["Nb", 2.15, 0.13, 2.66], ["O", -1.05, -1.6, -2.84], ["O", 2.82, -1.41, 1.46], ["O", 0.96, 3.31, -0.76], ["O", -0.71, -3.34, 1.04], ["Nb", -3.56, -0.09, -0.12], ["Nb", -0.73, -2.39, 2.6], ["Nb", 2.82, -2.4, -0.06]], "-1": [["O", -0.05, 0.98, -1.8], ["O", -1.89, -0.88, -0.07], ["O", 1.06, -1.67, -0.77], ["O", -0.81, 1.65, 1.1], ["O", 1.87, 0.93, 0.67], ["O", 0.29, -0.82, 2.06], ["O", -1.06, -1.64, -2.75], ["O", -2.82, 1.52, -1.22], ["Nb", 2.13, 0.1, 2.69], ["O", 2.8, -1.45, 1.49], ["O", 1.01, 3.32, -0.7], ["Nb", -3.55, -0.02, -0.07], ["O", -0.71, -3.35, 1.11], ["Nb", -0.72, -2.4, 2.65], ["O", 2.54, 1.63, -2.07], ["Nb", 0.72, -2.37, -2.74]], "-3": [["O", -1.96, -1.08, 0.41], ["O", -0.75, 1.54, 1.58], ["O", 1.23, -2.01, -0.4], ["O", -0.78, 1.71, -1.5], ["O", 2.0, 0.85, 1.18], ["O", 0.38, -0.98, 2.49], ["O", -0.94, -1.82, -2.25], ["O", 2.36, 1.45, -1.63], ["O", -3.01, 1.38, -0.74], ["O", 1.07, 3.21, -0.3], ["Nb", -3.51, -0.14, 0.36], ["O", 1.78, -0.97, -2.93], ["Nb", 0.66, 2.53, -2.45], ["Nb", 0.85, -2.59, -2.33], ["Nb", 2.85, 2.34, 0.4], ["Nb", 2.15, -0.09, 3.07]]}}}, "notes": {"on all the methods": ["Charges from +1 to −3 were calculated, in a supercell of 70 atoms whose images lie 9.7 Å apart. There, at one mean-value k-point, away from Γ, VASP relaxed 100 defect structures with PBEsol, and then, with r²SCAN, the best at each charge that the defect held. A relaxation stops, often at its first step in the second functional, once it is predicted to gain under 4 meV more in the first or 8 meV in the second (16 after its first step), and that gain is counted. One that runs out of steps may have up to 50 meV left. The size correction (after Kumagai and Oba) uses a static permittivity of 17 to 58 by axis. Of the structures in PBEsol, 32 began from random distortions, at charges of +1, −1, −2 and −3, and eleven of these came to no usable end. Where PBEsol left other forms near the best there, the lowest few were relaxed in r²SCAN too. Next, one in PBEsol began from the best structure of a nearby charge. Last, at +1, 16 in PBEsol began with two of the host's O atoms joined, which led to a lower state at a charge of +1 and 0. That stage, with its finds carried to nearby charges, lowered the first supercell's own state by 0.97 eV at +1, 0.60 eV at 0 and 0.23 eV at −3. Since the first supercell's size can decide between close structures, one more of them, at a charge of −3, was relaxed in r²SCAN in a larger one too. No clearly lower state came of that.", "Spin–orbit coupling is left out, and could move a level in the 6p shell of Pb by half an eV or more, though hardly one in its 6s shell.", "The search didn't go past a charge of +1, at which two O are bonded to each other. Such a state can often take a further hole, so a higher charge may be stable.", "This Pb has no valence electron left to give once the defect's charge is −1, so at +1 the further holes are on the host's atoms.", "Only the nearest neighbours are listed, so longer bonds may be left out.", "Every value leaves out spin–orbit coupling, which in r²SCAN hardly changes the host's gap.", "The host was relaxed with its symmetry kept. On a coarser k-mesh that both codes took, VASP's gap with the supercell's PAW files differs from our DFT code's in HSE06 by −0.085 eV (−2.1%), and in DD-RSH-CAM by −0.088 eV (−1.8%). The conduction-band bottom is set by our DFT code's gap, so depths below it from VASP's cells would change by as much against VASP's own.", "DD-RSH-CAM's share of exact exchange comes from the electronic permittivity in r²SCAN, and wasn't made self-consistent. Fitted to the screening in the random-phase approximation on r²SCAN's bands, its inverse range is 1.41 Å⁻¹.", "The search can still miss a lower structure. In 91 settled defects of a random sample, twelve further random starting structures at each charge that they held lowered the least energy at some Fermi level by over 0.1 eV in 11, in r²SCAN's first supercell. The median of those falls was 0.4 eV (17% of the gap), and the largest 1.9 eV. Counting unstable charges too, 27 of 424 states fell by over 0.1 eV. This record's values include no such further random structures.", "At a charge of −3, the search's last stage replaced its earlier state, for a gain of under 0.5 eV. That earlier state could still be the lower in a larger supercell or a hybrid.", "To scale any error here, 0.1 eV is 2.5% of this crystal's gap in HSE06. The tests and other runs of ours that the methods' notes cite mostly used earlier builds of the programs."], "on r²SCAN": ["Aligned by the mean electrostatic potential, HSE06's valence-band top lies 0.70 eV below r²SCAN's, and its conduction-band bottom 0.35 eV above r²SCAN's, whose gap is 3.01 eV with the supercell's settings. Unless it is said below, a deep level stays put while those edges move, so its depth changes by that edge's shift.", "With r²SCAN, VASP also relaxed the states that are stable or nearly so in a larger supercell, of 168 atoms whose images lie 12.8 Å apart, and corrected them likewise. That changed their energies by +0.12 eV at +1, +0.08 eV at 0, +0.01 eV at 0 with the hole trapped, +0.01 eV at −1, +0.06 eV at −2 and +0.41 eV at −3. The results include those changes, while the structures and the relaxation that follows a capture are the first cell's. Any other charge takes the change of the nearest one that was repeated without a trapped carrier. Counting from the valence-band top, the first cell alone gave (+1/−1) at 1.28 eV; (−1/−3) at 2.99 eV. A still larger cell might move (−1/−3) by up to as much again, either way.", "The level (+1/−1) takes more than one electron at once (negative U), and there the charge 0 lies 0.31 eV higher with its hole self-trapped (and its self-interaction taken out). The level (−1/−3) takes more than one electron at once (negative U), and there the charge −2 lies 0.22 eV higher.", "At a charge of −1, it has 6 O at 2.05 to 2.23 Å, where Nb had 6 O at 1.80 to 2.22 Å. At a charge of −3, it has 6 O at 2.28 to 2.70 Å, where Nb had 6 O at 1.80 to 2.22 Å, and lies 0.4 Å off the site, and one O atom has moved 1.3 Å away from the defect's site.", "The following capture's numbers are only for information, and aren't settled, since one of its two states is never stable. At a charge of 0 the defect can capture an electron from the conduction-band bottom, which frees 3.14 eV. The atoms then move, by 2.6 amu^½ Å in mass-weighted distance, and give 1.17 eV to phonons, so the emission peaks at 1.97 eV. Of that relaxation, 0.31 eV is the correction for the cell's size, mostly for the ions' polarisation beyond it. The motion and its forces are only those within the cell. By the forces that set off that motion, the phonons' mean energy is 50 meV, and so the Huang–Rhys factor is 23. That makes the band 0.57 eV wide at half its height in the cold, and 0.66 eV at 300 K. The two states' parabolas cross 0.83 eV up, which is the classical barrier to capture without light. Any error in HSE06's gap passes into these energies. This capture is at the level (0/−1), 0.92 eV above the valence-band top and 3.14 eV below the conduction-band bottom. That isn't among the levels above, since the state at a charge of 0 misses being stable by 0.31 eV where it comes nearest. In that state the hole traps itself. 77% of its orbital is on one O. The O's bond to Nb, of 1.88 Å, lengthens by 0.26 Å, and its bond to Pb, of 2.05 Å, lengthens by 0.05 Å. The O moves 0.20 Å relative to those neighbours.", "With the Fermi level at the valence-band top, the formation energy is 3.81 eV at a charge of 0. By these runs that charge is never stable.", "O₂ is taken as no richer than at 1000 K and 1 bar, and all else is at 0 K. With the Fermi level less than 0.36 eV below the conduction-band bottom its energy is below zero, so it would form until it had pushed the Fermi level back.", "In such a compound of Nb, HSE06's gap may be too wide as well as too narrow, and the levels' depths err with it. The edges' error also passes into the formation energies of charged states, and of those with a shallow or localised carrier.", "The chemical potentials rest on energies at 0 K in r²SCAN, by our DFT code, of the elements, the host and any competing phases, each relaxed within its symmetry and searched for lower magnetic states in small cells. Those phases were picked from lists of known and predicted crystals by earlier calculations and learned potentials' estimates, so one may have been missed. Unmeasured cells that seem to be only the host with a little of the guest weren't counted.", "Between the charges +1 and −1 this Pb's Bader charge changes by only 0.03 e, so the carriers that make that difference probably lie mostly on the host's atoms."], "on HSE06": ["Our DFT code then relaxed the perfect cell and seven of the defect's structures in HSE06, on the same lattice. The perfect cell's atoms moved by up to 0.11 Å, which gained 1.05 eV, and the defect's structures were given the same moves beforehand. The valence-band top and the gap of 4.08 eV are HSE06's by our DFT code for the crystal's own cell, whose atoms were relaxed likewise, but on a k-mesh and with its symmetry kept. That widened the gap by 0.02 eV.", "At each structure's end our DFT code searched for a lower electronic state, with the net spin free. The atoms were held in that search, so it can miss a state that is lower only once they have moved. For the states that count it found none more than 0.03 eV lower.", "At a charge of −3 the defect was also relaxed from the structure and spin that it has in DD-RSH-CAM, which gave the state that counts, whose gain on relaxing is from there.", "With r²SCAN, VASP also relaxed the states that are stable or nearly so in a larger supercell, of 168 atoms whose images lie 12.8 Å apart, and corrected them likewise. That changed their energies by +0.12 eV at +1, +0.01 eV at 0, +0.01 eV at −1, +0.06 eV at −2 and +0.41 eV at −3. HSE06 wasn't run in that cell, and its energies at those charges are given the same changes. A still larger cell might move a level by up to as much again, either way. Any other charge takes the change of the nearest one that was repeated without a trapped carrier. Where its own hole is spread and not trapped, that state takes the change of the one without it.", "As the Fermi level rises through the gap, the defect's charge goes from +1 to −1, then −3. (+1/−1) lies 1.21 eV above the valence-band top and 2.87 eV below the conduction-band bottom. It takes more than one electron at once (negative U), and there the charge 0 lies 0.22 eV higher. (−1/−3) lies 3.22 eV above the valence-band top and 0.86 eV below the conduction-band bottom. It takes more than one electron at once (negative U), and there the charge −2 lies 0.16 eV higher.", "Counting from the valence-band top, the study from r²SCAN's energies, in HSE06's gap of 4.06 eV on r²SCAN's structure, has (+1/−1) at 1.23 eV; (−1/−3) at 3.19 eV.", "At a charge of −1, it has 6 O at 2.04 to 2.21 Å, where Nb had 6 O at 1.76 to 2.22 Å. At a charge of −3, it has 6 O at 2.27 to 2.65 Å, where Nb had 6 O at 1.76 to 2.22 Å, and lies 0.3 Å off the site, and one O atom has moved 1.1 Å away from the defect's site.", "The defect's own relaxation in HSE06 gained 0.14 eV at +1, 0.08 eV at 0, 0.06 eV at −1, 0.09 eV at −2 and 0.03 eV at −3.", "The following capture's numbers are only for information, and aren't settled, since one of its two states isn't counted as stable. At a charge of 0 the defect can capture an electron from the conduction-band bottom, which frees 3.09 eV. Of that relaxation, 0.32 eV is the correction for the cell's size, mostly for the ions' polarisation beyond it. The motion and its forces are only those within the cell. By the forces that set off that motion, the phonons' mean energy is 49 meV, and so the Huang–Rhys factor is 29. That makes the band 0.63 eV wide at half its height in the cold, and 0.73 eV at 300 K. The two states' parabolas cross 0.47 eV up, which is the classical barrier to capture without light. Any error in HSE06's gap passes into these energies. This capture is at the level (0/−1), 0.99 eV above the valence-band top and 3.09 eV below the conduction-band bottom. That isn't among the levels above, since the state at a charge of 0 misses being stable by 0.22 eV where it comes nearest. In that state, with one unpaired electron and 83% of the atoms' spin on one O, it has 6 O at 2.08 to 2.19 Å, where Nb had 6 O at 1.76 to 2.22 Å.", "In such a compound of Nb, HSE06's gap may be too wide as well as too narrow, and the levels' depths err with it."], "on DD-RSH-CAM": ["Our DFT code then relaxed the perfect cell and seven of the defect's structures in DD-RSH-CAM, on the same lattice. The perfect cell's atoms moved by up to 0.15 Å, which gained 1.88 eV, and the defect's structures were given the same moves beforehand. The valence-band top and the gap of 4.82 eV are DD-RSH-CAM's by our DFT code for the crystal's own cell, whose atoms were relaxed likewise, but on a k-mesh and with its symmetry kept. That hardly changed the gap. DD-RSH-CAM's share of exact exchange falls from 100% at short range to 18% at long range, which is the inverse of the crystal's electronic permittivity, and is half way between at 0.3 Å. Where a band edge is made of d levels whose shell isn't full, DD-RSH-CAM's gap can be far too wide: by 1 to 3 eV in the monoxides from MnO to NiO (Liu et al., 2020, J. Phys.: Condens. Matter 32, 015502). In our tests it is 0.7 eV too wide in TiO₂, whose shell is empty, and in LiCoO₂, whose cobalt has no moment, it is 6.5 eV where HSE06 gives 4.2.", "At each structure's end our DFT code searched for a lower electronic state, with the net spin free. The atoms were held in that search, so it can miss a state that is lower only once they have moved. For the states that count it found none more than 0.03 eV lower.", "At a charge of −3 the defect was also relaxed from the structure and spin that it has in HSE06, which gave the state that counts, whose gain on relaxing is from there.", "With r²SCAN, VASP also relaxed the states that are stable or nearly so in a larger supercell, of 168 atoms whose images lie 12.8 Å apart, and corrected them likewise. That changed their energies by +0.12 eV at +1, +0.01 eV at 0, +0.01 eV at −1, +0.06 eV at −2 and +0.41 eV at −3. DD-RSH-CAM wasn't run in that cell, and its energies at those charges are given the same changes. A still larger cell might move a level by up to as much again, either way. Any other charge takes the change of the nearest one that was repeated without a trapped carrier. Where its own hole is spread and not trapped, that state takes the change of the one without it.", "As the Fermi level rises through the gap, the defect's charge goes from +1 to 0, then −1, then −3. (+1/0) lies 1.66 eV above the valence-band top and 3.15 eV below the conduction-band bottom. (0/−1) lies 1.81 eV above the valence-band top and 3.01 eV below the conduction-band bottom. (−1/−3) lies 3.79 eV above the valence-band top and 1.02 eV below the conduction-band bottom. It takes more than one electron at once (negative U), and there the charge −2 lies 0.17 eV higher.", "Counting from the valence-band top, the study from r²SCAN's energies, in HSE06's gap of 4.1 eV, has (+1/−1) at 1.23 eV; (−1/−3) at 3.19 eV. That puts (+1/−1) 2.83 eV and (−1/−3) 0.87 eV below HSE06's conduction-band bottom.", "At a charge of −1, it has 6 O at 2.03 to 2.20 Å, where Nb had 6 O at 1.75 to 2.21 Å. At a charge of 0, with one unpaired electron and 86% of the atoms' spin on one O, it has 6 O at 2.07 to 2.18 Å, where Nb had 6 O at 1.75 to 2.21 Å. At a charge of +1, it has 6 O at 2.08 to 2.18 Å, where Nb had 6 O at 1.75 to 2.21 Å, and 2 O atoms have moved 0.8 Å off their sites, and two O have formed a bond of 1.42 Å. At a charge of −3, it has 6 O at 2.26 to 2.66 Å, where Nb had 6 O at 1.75 to 2.21 Å, and lies 0.3 Å off the site, and one O atom has moved 1.1 Å away from the defect's site.", "The defect's own relaxation in DD-RSH-CAM gained 0.26 eV at +1, 0.10 eV at 0, 0.07 eV at −1, 0.13 eV at −2 and 0.13 eV at −3.", "At a charge of 0 the defect can capture an electron from the conduction-band bottom, which frees 3.01 eV. Of that relaxation, 0.33 eV is the correction for the cell's size, mostly for the ions' polarisation beyond it. The motion and its forces are only those within the cell. By the forces that set off that motion, the phonons' mean energy is 50 meV, and so the Huang–Rhys factor is 31. That makes the band 0.66 eV wide at half its height in the cold, and 0.76 eV at 300 K. The two states' parabolas cross 0.34 eV up, which is the classical barrier to capture without light. Any error in DD-RSH-CAM's gap passes into these energies. Stiff modes rule the phonons' mean energy, so the Huang–Rhys factor is a lower bound. This hybrid's light, as it's calculated here, wasn't checked against measurement.", "The charge 0 is stable by only 0.08 eV, which is within this method's error, so it may not be stable at all.", "The search can miss holes that are trapped on separate anions, and the hybrid was given a further start for them only where its notes say so, on one choice of atoms. So a state with several holes may lie lower than any here, by some tenths of an eV or more, which would move or add levels on the valence band's side."]}, "run_times": ["HSE06 single point, with a search for lower states, in our DFT code, 2 runs (70 atoms): 276 to 391 s each on 8 vCPUs (AMD EPYC, Intel Xeon).", "HSE06 relaxation, with a search for lower states, in our DFT code, 8 runs (70 atoms): 216 to 1,583 s each on 8 vCPUs (AMD EPYC, Intel Xeon).", "HSE06 band edges of the host in our DFT code (14 atoms): 23 s on 16 vCPUs (AMD EPYC).", "HSE06 relaxation of the host's own cell in our DFT code (14 atoms): 71 s on 8 vCPUs (AMD EPYC).", "HSE06 band edges of the host in our DFT code (14 atoms): 105 s on 8 vCPUs (Intel Xeon).", "DD-RSH-CAM single point, with a search for lower states, in our DFT code, 2 runs (70 atoms): 194 to 458 s each on 8 vCPUs (AMD EPYC, Intel Xeon).", "DD-RSH-CAM relaxation, with a search for lower states, in our DFT code, 10 runs (70 atoms): 336 to 3,762 s each on 8 vCPUs (AMD EPYC, Intel Xeon).", "DD-RSH-CAM band edges of the host in our DFT code (14 atoms): 26 s on 16 vCPUs (AMD EPYC).", "DD-RSH-CAM relaxation of the host's own cell in our DFT code (14 atoms): 243 s on 8 vCPUs (Intel Xeon).", "DD-RSH-CAM band edges of the host in our DFT code (14 atoms): 176 s on 8 vCPUs (Intel Xeon).", "HSE06 single point of a reference in our DFT code, 2 runs (1 atoms): 18 to 20 s each on 8 vCPUs (AMD EPYC).", "r²SCAN single point, with a search for lower states, in our DFT code, 4 runs (70 atoms): 48 to 86 s each on 8 vCPUs (Intel Xeon).", "r²SCAN single point of a reference in our DFT code, 2 runs (1 atoms): 4 to 5 s each on 8 vCPUs (AMD EPYC).", "G₀W₀ of the host in our DFT code (14 atoms): 17 s on 16 vCPUs (AMD EPYC).", "G₀W₀ of a doped supercell in our DFT code, 2 runs (70 atoms): 45 to 46 s each on 16 vCPUs (AMD EPYC)."]}